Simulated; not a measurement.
{"formula": "La2CoGeO6", "space_group": "P2_1/c", "property": "lattice thermal conductivity", "of": {"temperature_K": 600}, "method": {"name": "the phonons' Boltzmann equation with three-phonon, four-phonon and isotope scattering but none by spins, and wave-like tunnelling between branches, on forces from r²SCAN+U", "program": "The DFT code, phono3py 4.13 and FourPhonon 1.3, with our own scripts for the force constants", "known_error": "In our test of r²SCAN near 300 K on 7 crystals with such strongly damped phonons, it was typically a factor of 1.4 from the measured value, and mostly too low. None of those was a metal or a magnet, or held hydrogen."}, "notes": ["The crystal is taken as perfectly ordered, and any mixing of its elements on one kind of site, as in a solid solution, would usually lower the conductivity, and greatly if their masses differ widely.", "The conductivity is a mean over directions, for the perfect lattice as it is at 0 K, whether or not that survives to this temperature.", "The force constants were fitted to the forces in 36 randomly displaced supercells, with Born charges found by perturbation theory with PBEsol+U, on the crystal as relaxed in that, with a U of 3.32 eV on Co.", "The strongest bonds set the cubic forces' share, which says little of a loosely held atom.", "The carriers' medians are weighted by the heat that each mode carries, and that of the free path needn't be the product of the other two. These medians follow whichever modes still carry the heat, so more scattering can raise them.", "Branches are counted from the lowest at each wavevector.", "The phonons' mesh has 405 wavevectors, and a listed mode's share of the heat is that of all its equivalent wavevectors together. The modes nearest Γ also stand for the longer waves that the mesh misses, so their shares, and those of the lowest frequencies, depend on the mesh.", "Tunnelling between branches is in the conductivity, and is left out of the shares of the heat and of the medians.", "The heat capacity and the diffusivity too are the vibrations' alone.", "Wavevectors q are in the reciprocal axes of the conventional cell.", "The remaining notes are on the crystal's structure and ground state.", "In our tests on oxides, the gap in r²SCAN with a U missed measured ones by 0.5 eV on average, and was about as often too wide as too narrow.", "r²SCAN+U can choose the wrong magnetic order, or give one to a crystal that really has none."], "caution": "Some of these results are doubtful; see the notes after them.", "structure": {"cell": {"a": 5.538, "b": 5.543, "c": 9.548, "beta": 125.14}, "sites": [["La", "4e", 0.2569, 0.0307, 0.7504], ["Co", "2a", 0, 0, 0], ["Ge", "2d", 0.5, 0, 0.5], ["O", "4e", 0.1887, 0.0123, 0.2625], ["O", "4e", 0.2722, 0.7087, 0.0386], ["O", "4e", 0.3344, 0.2307, 0.0404]], "relaxed_in": "r²SCAN+U (U = 2.3 eV on Co)", "starting_structure": "a calculated one from the Alexandria database"}, "values": {"conductivity_W_per_m_K": 2.4, "conductivity_by_axis_W_per_m_K": {"a": 2.7, "b": 2.2, "c": 2.4}, "principal_conductivities_W_per_m_K": [2.2, 2.3, 2.7], "isotopically_pure_conductivity_W_per_m_K": 2.4, "conductivity_in_100_nm_grains_W_per_m_K": 2.0, "conductivity_by_axis_within_one_100_nm_grain_W_per_m_K": {"a": 2.2, "b": 1.9, "c": 2.0}, "frequency_below_which_heat_is_carried_in_100_nm_grains_cm-1": {"50%": 63, "90%": 381}, "percent_of_heat_by_the_lowest_three_branches_in_100_nm_grains": 64, "lattice_thermal_diffusivity_mm2_per_s": 0.74, "isochoric_heat_capacity_MJ_per_m3_K": 3.25, "heat_carriers": {"median_free_path_nm": 16, "median_speed_km_per_s": 2.9, "median_lifetime_ps": 5.1, "percent_of_heat_capacity_that_carries_half_the_heat": 0.42}, "frequency_below_which_heat_is_carried_cm-1": {"50%": 54, "90%": 256}, "percent_of_heat_by_frequency_cm-1": {"0 to 50": 41, "50 to 100": 36, "100 to 150": 4, "150 to 200": 5, "200 to 250": 4, "250 to 300": 1, "300 to 350": 1, "350 to 400": 1, "400 to 450": 1, "450 to 500": 2, "over 500": 3}, "percent_of_heat_by_branch": {"1": 23, "2": 27, "3": 21, "4": 1, "5": 3, "6": 1, "7 to 60": 23}, "modes_that_carry_the_most_heat": [{"branch": 3, "at": "q = (1/9, 0, −1/5)", "equivalent_wavevectors": 2, "frequency_cm-1": 49, "speed_km_per_s": 6.2, "lifetime_ps": 14, "percent_of_heat": 4.6}, {"branch": 3, "at": "q = (1/9, 0, 0)", "equivalent_wavevectors": 2, "frequency_cm-1": 52, "speed_km_per_s": 6.0, "lifetime_ps": 13, "percent_of_heat": 4.5}, {"branch": 3, "at": "q = (1/9, 1/9, −1/5)", "equivalent_wavevectors": 4, "frequency_cm-1": 60, "speed_km_per_s": 5.4, "lifetime_ps": 5.5, "percent_of_heat": 2.4}, {"branch": 2, "at": "q = (0, 1/9, 0)", "equivalent_wavevectors": 2, "frequency_cm-1": 23, "speed_km_per_s": 3.4, "lifetime_ps": 26, "percent_of_heat": 2.4}, {"branch": 3, "at": "q = (1/9, 1/9, 0)", "equivalent_wavevectors": 4, "frequency_cm-1": 63, "speed_km_per_s": 5.3, "lifetime_ps": 5.1, "percent_of_heat": 2.2}, {"branch": 3, "at": "q = (0, 1/9, 0)", "equivalent_wavevectors": 2, "frequency_cm-1": 37, "speed_km_per_s": 5.1, "lifetime_ps": 10, "percent_of_heat": 2.2}, {"branch": 2, "at": "q = (1/9, 0, −1/5)", "equivalent_wavevectors": 2, "frequency_cm-1": 25, "speed_km_per_s": 3.3, "lifetime_ps": 21, "percent_of_heat": 2.1}, {"branch": 3, "at": "q = (0, 0, 1/5)", "equivalent_wavevectors": 2, "frequency_cm-1": 50, "speed_km_per_s": 5.5, "lifetime_ps": 7.1, "percent_of_heat": 2.1}], "heat_capacity_weighted_anharmonic_linewidth_percent_of_frequency": 6.3, "cubic_forces_at_classical_thermal_displacements_percent_of_harmonic": 20, "four_phonon_percent_of_heat_carrying_phonons_scattering": 10, "tunnelling_percent_of_conductivity": 28}, "ground_state": {"method": "r²SCAN+U", "program": "dft", "energy_above_hull_meV_per_atom": 0, "magnetic_order": "antiferromagnetic"}, "notes_on_the_results": {"notes": ["The direction of the lowest principal value lies along b.", "The forces are those of the antiferromagnetic state that was calculated, at 0 K. Its spins or orbitals then have less symmetry than the crystal, so the fit averages the force constants over their domains, and misses the harmonic forces by 0.3%. Heat that the spins carry is left out, and so is their scattering of phonons. That scattering would lower the lattice's part, above all where the spins are disordered. In our test at 300 K, MnF₂, MnO and MnTe, and NiO and Fe₂O₃ with a U, came out at 0.7 to 1.4 times their measured conductivities, but Cr₂O₃ at 3.4 times.", "The conductivity would be 8% higher without four-phonon scattering, and unchanged in the relaxation-time approximation.", "Our own correction for the longest sound waves, which phono3py's mesh samples poorly, gives 13% of the conductivity.", "The grains' walls are taken to scatter every phonon. The conductivity in grains includes 0.67 W/(m K) of tunnelling, which was calculated again with the walls' scattering added to the modes' widths. The values by axis within one grain include tunnelling.", "Tunnelling isn't calculated again for the mean values without four-phonon scattering and with one isotope of each element, but is held at 0.67 W/(m K).", "By the fitted force constants, the lowest optical mode at Γ is 80 cm⁻¹, moving the atoms mostly along b, with 84% of its kinetic energy on La and 16% on O; and the lowest mode of the waves that double the cell, at q = (0, 0, 1/2), is 62 cm⁻¹, moving the atoms mostly along b, with 73% of its kinetic energy on La and 14% on O. A mode can be low because its atoms are heavy, so these shares needn't show which atom is held most loosely.", "At 600 K its phonons are strongly damped. Heat then also shifts their frequencies, which is left out, and can change the value by a third or more.", "A separate calculation of its harmonic spectrum, by frozen waves, found no imaginary mode at its own wavevectors."]}, "run_times": {"this_property": ["Drawing of randomly displaced supercells: 3 s on 4 vCPUs (AMD EPYC).", "r²SCAN+U single point, 40 runs (spin-polarised): from 92 s (120 atoms, 4 k-points) to 5.2 min (200 atoms, 4 k-points) on 16 vCPUs (AMD EPYC), summing to 1.9 h.", "PBEsol+U single point, 3 runs (40 atoms, spin-polarised): from 18 s (16 k-points) to 40 s (90 k-points) on 16 vCPUs (AMD EPYC), summing to 82 s.", "PBEsol+U search for the lowest filling of the orbitals (40 atoms, 8 k-points, spin-polarised, light settings): 6.0 min on 4 vCPUs (AMD EPYC).", "PBEsol+U relaxation (40 atoms, 16 k-points, spin-polarised, 5 steps): 32 s on 16 vCPUs (AMD EPYC).", "PBEsol+U single point with band energies, 2 runs (40 atoms, 90 k-points, spin-polarised): 52 s (bands at 33 k-points) and 94 s (bands at 93 k-points) on 16 vCPUs (AMD EPYC).", "PBEsol+U DFPT permittivity and Born charges with their ground state (40 atoms, 36 k-points, further k-points of its own for the field's response, spin-polarised): 7.4 min on 16 vCPUs (AMD EPYC).", "phono3py and FourPhonon, phonon Boltzmann transport with three-phonon scattering and randomly sampled four-phonon processes, after a fit of force constants to given forces (20 atoms, 405 three-phonon q-points): 5.7 min on 16 vCPUs (AMD EPYC).", "Together these used 36 vCPU-hours."]}}